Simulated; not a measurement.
{"formula": "YMg2Au3", "space_group": "P-3m1", "property": "orbital make-up of the electronic states", "method": {"name": "r²SCAN, with Löwdin's projections of the states", "program": "our DFT code", "known_error": "In our tests on 61 crystals, our DFT code and VASP agreed within 0.05 eV on a centre and 1 point on a share nine times in ten, but another choice of orbitals often changes a share by 10 to 60% of itself, and typically moves a centre by 0.1 eV, or by 0.3 for an early metal's d and 0.7 for a metal's p."}, "notes": ["Our DFT code projects the states on free atoms' orbitals, made orthogonal by Löwdin's method, and our own script averages over energy, so counts and shares are approximate.", "A shell's centre is the mean energy of the middle 80% of its filled states, over all its element's atoms, and its marks are the means around their 10% and 90% points. Its count includes its share of the bonds, so a formally empty shell has one too.", "Energies are from the Fermi level, and states are counted down to −12 eV, or −17 for Y 4d. A shell may have gaps between its marks, so its centre is a mean and needn't be a level. Weight in a distant band can pull a mark far out, and the centre too.", "Densities of states are of both spins, and are converged to about 5%, except beside narrow peaks and in dips. Those at the Fermi level are averaged over about 0.1 eV, so beside a steep edge they take in its tail.", "The d shell of Y is wide enough to take in part of the neighbours' states, so its weight in the filled states and at the Fermi level can be too high.", "These states are calculated without spin–orbit coupling, which would split Au 5d."], "caution": "Some of these results are doubtful; see the notes after them.", "structure": {"cell": {"a": 4.683, "c": 12.476}, "sites": [["Y", "2d", "1/3", "2/3", 0.174], ["Mg", "1a", 0, 0, 0], ["Mg", "1b", 0, 0, 0.5], ["Mg", "2d", "1/3", "2/3", 0.6508], ["Au", "2c", 0, 0, 0.2802], ["Au", "2d", "1/3", "2/3", 0.4214], ["Au", "2d", "1/3", "2/3", 0.937]], "relaxed_in": "r²SCAN", "starting_structure": "a calculated one from the Alexandria database"}, "values": {"filled_shells": {"Y 4d": {"electrons_per_atom": 2.4, "centre_eV": -2.66, "lower_mark_eV": -5.9, "upper_mark_eV": -0.2}, "Au 5d": {"electrons_per_atom": 9.7, "centre_eV": -4.99, "lower_mark_eV": -5.9, "upper_mark_eV": -3.9}}, "states_at_the_fermi_level_per_eV_per_atom": 0.41, "mean_states_per_eV_per_atom_in_ranges_from_the_fermi_level": {"−1.5 to 0 eV": 0.35, "−0.3 to 0 eV": 0.44, "0 to 0.3 eV": 0.44, "0 to 1.5 eV": 0.38}, "shares_at_the_fermi_level_percent": {"Y 4d": 42, "Au 5d": 7, "the rest": 52}, "states_at_the_fermi_level_per_eV_per_atom_of_its_element": {"Y 4d": 1.03, "Au 5d": 0.054}}, "ground_state": {"method": "r²SCAN", "program": "our DFT code", "energy_above_hull_meV_per_atom": 19, "magnetic_order": "none"}, "notes_on_the_results": {"notes": ["Within 1.5 eV of the Fermi level the density of states, per eV and atom and averaged over about 0.1 eV, is highest (0.50) at +0.30 eV. Within 1.5 eV of the Fermi level it is lowest (0.23) at the lower end of that range.", "The rest of the states lies in shells that aren't named, such as most elements' outer s, or in no orbital, as between the atoms. At the Fermi level it is so large that the named shells are a poor description. Most metals' empty p shells aren't projected on, so their neighbours' counts and shares take in part of that weight."]}, "run_times": {"this_property": ["Our DFT code, r²SCAN single point with density of states (12 atoms, 243 k-points, 1,536-point k-mesh for the density of states): 21 s on 16 vCPUs (AMD EPYC)."]}}